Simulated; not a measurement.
{"formula": "PtCu", "space_group": "R-3m", "property": "phonon-limited electrical resistivity", "method": {"name": "Harmonic phonons and their coupling to the electrons by linear response in r²SCAN, without spin–orbit coupling, and then the Boltzmann equation, whose result our own script scales to the converged plasma energy", "program": "dft", "known_error": "In our tests it gave 0.35 to 1.6 times the measured resistivities of 37 compounds, and typically 0.85 times."}, "notes": ["The mesh of phonons stands for a supercell 12 Å wide. The electrons' smearing of 0.4 eV, with which the phonons were calculated, can hide a weak charge-density wave. For the sums over the Fermi surface, the phonons and their coupling were interpolated onto a much denser mesh.", "The resistivity that is given without an axis is the inverse of the conductivity's mean over directions, the mean free path is a mean too, and the plasma energy a root mean square.", "Spin–orbit coupling is left out, which may matter with Pt.", "In our tests on 20 superconductors, λ in r²SCAN was typically 1.5 times the value inferred from experiment."], "caution": "Some of these results are doubtful; see the notes after them.", "structure": {"cell": {"a": 2.72, "c": 12.748}, "sites": [["Pt", "3a", 0, 0, 0], ["Cu", "3b", 0, 0, 0.5]], "relaxed_in": "r²SCAN", "starting_structure": "a calculated one from the Materials Project"}, "values": {"resistivity_300K_microohm_cm": 3.4, "resistivity_by_axis_300K_microohm_cm": {"a": 2.9, "c": 4.8}, "resistivity_rise_300K_percent_per_K": 0.36, "resistivity_77K_microohm_cm": 0.57, "resistivity_of_8nm_wire_along_best_of_three_axes_300K_microohm_cm": 8.0, "current_weighted_mean_free_path_300K_nm": 28, "drude_lifetime_300K_fs": 28, "electronic_thermal_conductivity_by_wiedemann_franz_300K_W_per_m_K": 220, "plasma_energy_eV": 7.2, "plasma_energy_by_axis_eV": {"a": 8.0, "c": 5.0}, "root_mean_square_fermi_speed_1e6_m_per_s": 0.85, "states_of_both_spins_at_fermi_level_per_eV_per_atom": 0.37, "electron_phonon_coupling_lambda": 0.16, "transport_electron_phonon_coupling": 0.16, "phonon_energy_below_which_half_of_the_transport_coupling_lies_meV": 16, "phonon_energy_below_which_half_of_the_resistivity_at_77K_lies_meV": 14}, "ground_state": {"method": "r²SCAN", "program": "dft", "energy_above_hull_meV_per_atom": 0, "magnetic_order": "none"}, "notes_on_the_results": {"notes": ["In μΩ cm, the resistivity is 1207 times the transport coupling, λ_tr, over the square of the plasma energy in eV, times 0.97 for how fully 300 K excites the phonons, and times 0.92 for the rest: the current favours the states that scatter least, and the bands change within kT of the Fermi level. The rise with temperature and the value at 77 K are by Ziman's formula, which at 77 K lay 10 to 80% above the full Boltzmann equation in our tests.", "The wire is a square one along a, the best of three directions at right angles, whose walls scatter every electron diffusely. Wires in other directions may differ: in our two tests on cubic metals, they gave up to 7% more in NiAl, and about twice as much in ReO₃.", "The mean free path isn't scaled to the converged plasma energy, and its convergence with the mesh for the Fermi surface wasn't checked. With an eighth of the points on the mesh for the Fermi surface, the resistivity comes out 1% higher, and changes by up to 4% along single directions, and the wire's differs by 2%. The full mesh's density of states is within 3% of the converged one. The phonons' own mesh wasn't refined. The phonons were calculated directly at none of the wavevectors that would double the primitive cell, so an instability there could be missed.", "The remaining notes are on the crystal's structure and ground state.", "Learned potentials relaxed some other structures of this formula and put them higher, and DFT didn't calculate them, so one may still be lower."]}, "run_times": {"this_property": ["r²SCAN single point (2 atoms, 338 k-points): 5 s on 4 vCPUs (AMD EPYC).", "r²SCAN relaxation (2 atoms, 4,000 k-points, 5 steps): 15 s on 4 vCPUs (AMD EPYC).", "r²SCAN relaxation (2 atoms, 8,788 k-points, 5 steps): 9 s on 16 vCPUs (AMD EPYC).", "r²SCAN DFPT electron–phonon coupling with its ground state, Boltzmann resistivity and Eliashberg equations (2 atoms, 1,323 k-points, 49-point q-mesh, 49,000-point fine k- and q-mesh): 28 min on 16 vCPUs (AMD EPYC).", "Together these used 7.6 vCPU-hours."]}}